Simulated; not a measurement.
{"formula": "MoO2", "space_group": "P4_2/mnm", "property": "thermal expansion", "method": {"name": "the quasi-harmonic approximation to first order (Grüneisen's relation), by finite displacements in r²SCAN+U", "program": "The DFT code for the forces and stresses, with our own scripts for the phonons and their sums", "known_error": "In our test of r²SCAN on 24 metals, mostly elements, which left out unsettled results, the mean coefficient near 300 K was typically 10% from the measured one, and nine in ten were within 27%."}, "notes": ["Wavevectors q are in the reciprocal axes of the conventional cell.", "The remaining notes are on the crystal's structure and ground state.", "r²SCAN+U can choose the wrong magnetic order, or give one to a crystal that really has none."], "caution": "The crystal's structure or ground state is in some doubt; see the notes after the results.", "structure": {"cell": {"a": 4.655, "c": 3.201}, "sites": [["Mo", "2a", 0, 0, 0], ["O", "4f", 0.3033, 0.3033, 0]], "relaxed_in": "r²SCAN+U (U = 2.7 eV on Mo)", "starting_structure": "a calculated one from the Materials Project"}, "values": {"mean_linear_expansion_at_300_K_1e-6_per_K": null}, "ground_state": {"method": "r²SCAN+U", "program": "dft", "energy_above_hull_meV_per_atom": 0, "magnetic_order": "ferromagnetic"}, "notes_on_the_results": {"notes": ["The expansion isn't settled, since its modes vary too much over the zone: a set of wavevectors and a finer one give mean linear coefficients of 3.4 and 4.4 × 10⁻⁶/K, and differ by up to 1.5 along an axis. The numbers that follow may be far off, and aren't counted as results. The phonons are frozen waves at 2 special wavevectors, in supercells of up to 24 atoms, with the crystal pulled and pushed by up to 0.8%. As a check, another set that samples the zone more coarsely (2 special wavevectors, in supercells of up to 24 atoms) gives a mean coefficient of 3.4 × 10⁻⁶/K and a mean Grüneisen parameter of 0.87. Along an axis the two sets' coefficients differ by up to 1.5 × 10⁻⁶/K. Both sets were chosen by the learned potential PET-OMat, which gives 5.5 × 10⁻⁶/K for the mean coefficient, on a structure that the potential relaxed and DFT didn't.", "At 300 K the mean linear coefficient is 4.4 × 10⁻⁶/K: 4.8 across c and 3.5 along c. The mean coefficient is 3.0 at 200 K, 5.1 at 400 K, 5.5 at 500 K, 5.9 at 700 K, 6.1 at 1000 K and 6.2 at 1300 K, and averages 5.7 from 300 to 1000 K. The modes and the stiffness are kept as at 0 K, so above 300 K a real crystal's coefficient usually rises further than these do. At 100 K these wavevectors give 0.8, which may be far off, since they stand poorly for the lowest modes.", "At 300 K the coefficient is the mean Grüneisen parameter, 1.13, times the heat capacity, 2.74 J/(K cm³), over three times the bulk modulus, 236.3 GPa by Reuss's bound, all at the volume that zero-point motion gives at 0 K. The first two multiply to the thermal pressure coefficient, by which the pressure rises at fixed volume: 3.09 MPa/K. The full quasi-harmonic approximation, which lets the crystal soften as it swells and here, as a simplification, takes each frequency as a straight line in the strain, gives 4.4 × 10⁻⁶/K, which is no surer.", "The lowest third of the modes, at 204 cm⁻¹ on average and with 74% of their kinetic energy on Mo, have a Grüneisen parameter of 0.70, and add 1.1 × 10⁻⁶/K to the mean coefficient. For the middle third (370 cm⁻¹, 80% on O) those are 0.78 and 1.0, and for the highest (524 cm⁻¹, 94% on O) 2.23 and 2.3. In the coarser set of wavevectors the parameters differ from these by up to 0.59, and the frequencies by up to 7%. Modes with a negative Grüneisen parameter cancel 1% of what the rest adds. In the coarser set that share is 28%.", "If the cell were held, the thermal pressure would grow by 3.03 across c and 3.31 along c, in MPa/K. The compliances that turn that into strain, at the volume of 0 K, are S₁₁ + S₁₂ = 2.66, S₁₃ = −0.99 and S₃₃ = 2.86 per TPa.", "Zero-point motion changes the static crystal's volume by +0.60%, and warming to 300 K by a further +0.18%, which makes 11.65 Å³ per atom. That takes the bulk modulus from the static crystal's 241.7 GPa to 234.7. The heat capacity at 300 K is 19.2 J/(K·mol of atoms) at constant volume, and 19.3 at constant pressure. Of each, 0.1 is the electrons'.", "The calculated modes' frequencies follow, in cm⁻¹ at the volume of 0 K, with each one's Grüneisen parameter under an even pressure in brackets. At q = (1/4, 0, 1/4), which stands for 50.0% of the zone: 122 (0.45), 136 (0.95), 217 (0.51), 224 (0.90), 246 (0.61), 278 (0.53), 290 (1.19), 328 (−0.10), 345 (0.13), 373 (0.26), 440 (1.88), 450 (1.75), 482 (1.90), 492 (2.69), 501 (2.21), 516 (2.14), 563 (2.45), 599 (2.23). At q = (1/2, 1/4, 1/4), which stands for 50.0% of the zone: 2 × 143 (0.42), 2 × 204 (0.72), 2 × 267 (1.11), 2 × 299 (−0.17), 2 × 352 (0.91), 2 × 458 (1.70), 2 × 490 (1.86), 2 × 504 (2.37), 2 × 574 (2.37).", "In DFT the crystal has no imaginary mode at the wavevectors that were calculated for these numbers, near the volume that zero-point motion gives it. The electrons are smeared by 0.25 eV, which can hide an instability that comes from states near the Fermi level. The crystal is stable throughout the zone in the learned potential PET-OMat, on a structure that the potential relaxed and DFT didn't. In a metal the axes are much less sure than their mean. Left out are defects, melting and other changes of phase, and any anharmonicity beyond the modes' shift with strain. The spins are held in their order of 0 K at every temperature, so the change of volume as that order is lost, as in Invar, is left out too, as is their heat capacity. Heat's excitation of an ion's low-lying d or f levels isn't calculated, so where such levels are unequally filled the axes can be far off.", "A separate calculation of its harmonic spectrum, by frozen waves, found no imaginary mode at its own wavevectors.", "The remaining notes are on the crystal's structure and ground state.", "The crystal's relaxation moved far from the starting structure.", "The crystal's relaxation began in space group P2_1/c with 12 atoms in the primitive cell, and ended within 0.03 Å of the higher symmetry of space group P4_2/mnm.", "Learned potentials relaxed some other structures of this formula and put them higher, and DFT didn't calculate them, so one may still be lower.", "The crystal comes out as a metal with its U, which suits insulators: a U favours moments, and an order of charges or orbitals that would open a gap can be missed.", "A U works against bonds between atoms of Mo or W, and favours moments in their place: in our tests with r²SCAN, it removed the pairs of MoO₂'s measured structure, and took the real La₂Mo₂O₇ from 9 to 67 meV per atom above the hull. Here such atoms have moments and lie near enough to bond, so those moments, the structure and any gap may be false, and the crystal may seem more stable than it is."]}, "run_times": {"this_property": ["The learned potential PET-OMat, relaxation, and quasi-harmonic phonons in supercells (6-atom unit cell): 82 s on 4 vCPUs (AMD EPYC).", "r²SCAN+U single point, 84 runs (spin-polarised): from 10 s (12 atoms, 672 k-points) to 51 s (24 atoms, 108 k-points) on 16 vCPUs, summing to 47 min.", "Together these used 13 vCPU-hours."]}}